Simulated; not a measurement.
{"formula": "SrCa(O2)2", "space_group": "C2/m", "property": "dielectric response", "method": {"name": "r²SCAN perturbation theory, at 0 K", "program": "dft", "known_error": "In our tests against measurements, in r²SCAN, electronic permittivities of main-group and closed-shell compounds were typically 4% too high (65 crystals), and static ones under 20 were 4% off (85, mostly measured at room temperature)."}, "notes": ["The indices and the reflectance, at normal incidence, hold well below the gap and above the vibrations, and the polarisability is by Clausius and Mossotti's relation. A single permittivity is a mean over directions, and the single index and the reflectance follow from the mean electronic permittivity. The principal indices are listed lowest first, and the birefringence is their spread.", "Tensors have x along a and y in the plane of a and b, and a Born tensor is that of the atom at its site's listed position, with a row for each direction of the field. An element's sites are numbered in the structure's order.", "The listed frequencies are harmonic, at Γ and transverse, with each degenerate set given once. Stability away from Γ wasn't calculated.", "The remaining notes are on the crystal's structure and ground state.", "The gap in r²SCAN is typically 20 to 30% too narrow, by our tests."], "structure": {"cell": {"a": 6.164, "b": 4.777, "c": 5.591, "beta": 92.58}, "sites": [["Sr", "2a", 0, 0, 0], ["Ca", "2d", 0, 0.5, 0.5], ["O", "4i", 0.1102, 0, 0.452], ["O", "4i", 0.4127, 0, 0.0882]], "relaxed_in": "r²SCAN", "starting_structure": "a calculated one from the Open Quantum Materials Database"}, "values": {"static_permittivity": 11.4, "electronic_permittivity": 3.13, "ionic_permittivity": 8.25, "refractive_index": 1.77, "principal_refractive_indices": [1.711, 1.731, 1.862], "birefringence": 0.151, "reflectance_below_the_gap": 0.077, "electronic_polarisability_Å3_per_formula_unit": 8.15, "static_permittivity_tensor": [[11.6, 0, -2.1], [0, 12.2, 0], [-2.1, 0, 10.3]], "electronic_permittivity_tensor": [[3.29, 0, -0.25], [0, 3.0, 0], [-0.25, 0, 3.1]], "born_charges_e": [{"site": "Sr", "mean": 2.49, "tensor": [[2.33, 0, 0.18], [0, 2.76, 0], [-0.03, 0, 2.39]]}, {"site": "Ca", "mean": 2.51, "tensor": [[2.52, 0, 0.03], [0, 2.64, 0], [0.05, 0, 2.37]]}, {"site": "O1", "mean": -1.27, "tensor": [[-1.31, 0, -0.06], [0, -1.32, 0], [0.05, 0, -1.18]]}, {"site": "O2", "mean": -1.23, "tensor": [[-1.11, 0, -0.04], [0, -1.38, 0], [-0.06, 0, -1.2]]}], "infrared_active_frequencies_cm-1": [84, 138, 168, 186, 217, 241, 265, 319, 319], "permittivity_that_each_adds": [0.41, 0.0, 2.0, 2.52, 1.82, 0.09, 0.23, 0.55, 0.63], "other_optical_frequencies_cm-1": [159, 212, 306, 380, 885, 926], "highest_polar_longitudinal_frequency_cm-1": 460}, "ground_state": {"method": "r²SCAN", "program": "dft", "energy_above_hull_meV_per_atom": 37, "magnetic_order": "none"}, "notes_on_the_results": {"notes": ["Of the 8.25 that the ions add to the mean permittivity, 2.52 comes from the vibration at 186 cm⁻¹ (kinetic energy 61% O and 39% Ca), 2.00 from that at 168 cm⁻¹ (41% O, 36% Sr and 23% Ca) and 1.82 from that at 217 cm⁻¹ (53% O, 27% Sr and 20% Ca). The lowest vibration that adds 0.1 or more is at 84 cm⁻¹ (39% Ca, 37% Sr and 25% O), and adds 0.41. The polar vibrations' mean frequency, weighted by what each adds and taken over inverse squares, is 179 cm⁻¹.", "The lowest optical vibration's kinetic energy is 39% Ca, 37% Sr and 25% O, and the highest one's 100% O.", "The structure's symmetry forbids piezoelectricity.", "The remaining notes are on the crystal's structure and ground state.", "Another structure of this formula, one from OQMD in space group C2, lies 19 meV per atom below the crystal."]}, "run_times": {"this_property": ["r²SCAN DFPT Γ-point phonons, permittivity and Born charges with their ground state (6 atoms, 196 k-points, further k-points of its own for the field's response): 18 s on 16 vCPUs (Intel Xeon)."]}}